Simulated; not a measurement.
{"material": "Rh3Pb2Se2", "space_group": "R-3m (166)", "method": "Plane-wave PAW DFT in our DFT code, on a perfect, fully ordered crystal, which may really be disordered, or stable only at another pressure or temperature. The main method, r²SCAN, relaxed it at 0 K within its space group, and searched its primitive cell for a lower electronic or magnetic state. Its Fermi surface is in r²SCAN, PBEsol, LAK (the meta-GGA of Lebeda, Aschebrock and Kümmel), HSE06 and r²SCAN with spin–orbit coupling, all from that structure and any moments, with no further search. Spin–orbit coupling is left out unless it's named. The interpolated bands were cut into sheets at a row of energies, for a thermal mean at 295 K, and Chambers's formula was summed over the electrons' semiclassical orbits on them, without magnetic breakdown. Except in any section on phonons, the scattering isn't calculated. Every state is assumed to have either the same mean free path λ or the same relaxation time, whose size then cancels from the weak-field Hall coefficient.", "definitions": "The Hall tensor R is that of E = (R B) × J, and is negative for electrons. Its mean is a third of its trace. The Hall density is 1/|eR|, from that mean, and counts the carriers only for a single round pocket. ρλ is the resistivity times an equal path, and its mean is that of the mean conductivity. The Hall mobility is the size of the mean R over the mean resistivity, so in an anisotropic metal it mixes directions. It's left out where the anisotropy is extreme, or puts it above the mobility for every choice of axes. The ballistic conductance is per area of the named plane. x lies along a, y in the plane of a and b, and z at right angles to both.", "tests": "Our tests, as shares of a Hall tensor's largest component (or of 0.5e-10 m³/C, if that is more), for assumed scattering: in the main method, finer meshes and sheets moved about 4,000 metals' tensors at 0 K by a median 0.3%, about one in 100 by over 10%, and the worst by 56%. Our own sum over the triangles stands in for the orbits where the usual sheets failed, where ρλ differs over tenfold between directions, or where the tensors at 0 and 295 K lie very far apart. In PBEsol, VASP with BoltzTraP2 repeated 131 cells of up to 8 atoms within a median 2.5% for equal paths and 5% for equal times, though a tenth were over about 20% off, and the worst 73%. The finer settings moved the mean transverse magnetoresistance at 100 T nm by a median 0.3% of itself and up to 20%, where it's over 0.001%. HSE06's k-mesh is twice as coarse as the others', and neither it nor the phonons' meshes were tested.", "lab_check": "Our Hall coefficients missed their lab check, which was fixed beforehand for equal paths. In 15 nonmagnetic compounds at room temperature, two of them silicides and none an aluminide, the main method's differed from the measured ones by a median 59%, with one sign wrong, and 5 of 14 elements' signs were wrong too. For equal times the compounds' differed by 57%, with no sign wrong. With the phonons' own scattering they differed by 39%, with no sign wrong, in the 14 that gave a value. Most of the measurements are of films or were read off figures, and three doubtful ones were left out. Other studies of three of our worst misses, which we looked for only afterwards, differ from those used by up to tenfold and lie nearer to ours, so these figures may overstate our errors up to twofold.", "doubts": ["Some of these results are doubtful; see the notes after them."], "with_the_phonons'_scattering": "Its phonons weren't calculated, so its stability is unchecked too.", "Hall_coefficient_at_295_K_for_assumed_scattering_1e-10_m3_C": {"r²SCAN": {"equal_mean_free_paths": {"field along a": -2.75, "field along c": 0.278, "mean": -1.74}, "equal_relaxation_times": {"field along a": 2.88, "field along c": 4.74, "mean": 3.5}}, "PBEsol": {"equal_mean_free_paths": {"field along a": -5.6, "field along c": -0.737, "mean": -3.98}, "equal_relaxation_times": {"field along a": -0.964, "field along c": 2.77, "mean": 0.279}}, "LAK": {"equal_mean_free_paths": {"field along a": 2.96, "field along c": 2.59, "mean": 2.83}, "equal_relaxation_times": {"field along a": 8.35, "field along c": 8.44, "mean": 8.38}}, "HSE06": {"equal_mean_free_paths": {"field along a": 5.3, "field along c": 3.04, "mean": 4.55}, "equal_relaxation_times": {"field along a": 9.53, "field along c": 6.68, "mean": 8.58}}, "r²SCAN with spin–orbit coupling": {"equal_mean_free_paths": {"field along a": -3.16, "field along c": 0.48, "mean": -1.95}, "equal_relaxation_times": {"field along a": 3.48, "field along c": 7.17, "mean": 4.71}}}, "its_mean_for_equal_paths": {"sign": "The methods disagree on its sign.", "range_across_methods_1e-10_m3_C": 8.53, "as_percent_of_their_mean_size": 280.0, "equal_times_give_the_opposite_sign_in": ["r²SCAN", "PBEsol", "r²SCAN with spin–orbit coupling"]}, "from_that_mean": {"LAK": {"sign": "as of holes", "Hall_density_1e22_per_cm3": 2.2, "Hall_density_per_atom": 0.442, "Hall_mobility_for_each_nm_of_path_cm2_V_s": 1.0}, "HSE06": {"sign": "as of holes", "Hall_density_1e22_per_cm3": 1.37, "Hall_density_per_atom": 0.275, "Hall_mobility_for_each_nm_of_path_cm2_V_s": 1.5}}, "by_band_in_r²SCAN_for_equal_paths": {"about": "The bands near the Fermi level, upwards in energy, but for those with next to no part. Two that a screw axis sticks together on a face of the zone count as one.", "bands": [{"percent_of_the_conductivity": 0.5, "part_of_the_mean_Hall_coefficient_1e-10_m3_C": 0.381}, {"percent_of_the_conductivity": 1.0, "part_of_the_mean_Hall_coefficient_1e-10_m3_C": 0.551}, {"percent_of_the_conductivity": 89.8, "part_of_the_mean_Hall_coefficient_1e-10_m3_C": 1.45}, {"percent_of_the_conductivity": 8.8, "part_of_the_mean_Hall_coefficient_1e-10_m3_C": -4.12}]}, "magnetoresistance": {"about": "The rise of the resistivity in a field, in % and to no finer than 0.001, for equal paths. It depends only on the field times the path. A mean is over fields and currents along x, y and z. These values have no lab check.", "transverse_mean": {"r²SCAN": {"100 T nm": 1.1, "1000 T nm": 33.0}, "PBEsol": {"100 T nm": 1.4, "1000 T nm": 39.0}, "LAK": {"100 T nm": 0.78, "1000 T nm": 25.0}, "HSE06": {"100 T nm": 0.48, "1000 T nm": 19.0}, "r²SCAN with spin–orbit coupling": {"100 T nm": 1.1, "1000 T nm": 34.0}}, "longitudinal_mean": {"r²SCAN": {"100 T nm": 0.74, "1000 T nm": 23.0}, "PBEsol": {"100 T nm": 1.0, "1000 T nm": 28.0}, "LAK": {"100 T nm": 0.43, "1000 T nm": 17.0}, "HSE06": {"100 T nm": 0.28, "1000 T nm": 14.0}, "r²SCAN with spin–orbit coupling": {"100 T nm": 0.74, "1000 T nm": 24.0}}, "in_r²SCAN_at_100_T_nm": {"field along x": {"current along x": 0.6, "current along y": 1.1, "current along z": 1.3}, "field along y": {"current along x": 1.1, "current along y": 0.59, "current along z": 1.3}, "field along z": {"current along x": 1.0, "current along y": 1.0, "current along z": 1.0}}}, "Fermi_surface": {"r²SCAN": {"rho_lambda_1e-16_ohm_m2": {"along a": 23.9, "along c": 33.4, "mean": 26.4}, "mean_speed_1e5_m_s": 3.67, "ballistic_conductance_1e15_S_m2": {"(0001)": 0.253, "(10-10)": 0.303, "(11-20)": 0.302, "(10-11)": 0.303}}, "PBEsol": {"rho_lambda_1e-16_ohm_m2": {"along a": 22.0, "along c": 30.8, "mean": 24.3}, "mean_speed_1e5_m_s": 3.61, "ballistic_conductance_1e15_S_m2": {"(0001)": 0.276, "(10-10)": 0.331, "(11-20)": 0.328, "(10-11)": 0.33}}, "LAK": {"rho_lambda_1e-16_ohm_m2": {"along a": 26.2, "along c": 34.0, "mean": 28.3}, "mean_speed_1e5_m_s": 3.86, "ballistic_conductance_1e15_S_m2": {"(0001)": 0.242, "(10-10)": 0.28, "(11-20)": 0.279, "(10-11)": 0.28}}, "HSE06": {"rho_lambda_1e-16_ohm_m2": {"along a": 28.8, "along c": 34.2, "mean": 30.4}, "mean_speed_1e5_m_s": 4.74, "ballistic_conductance_1e15_S_m2": {"(0001)": 0.235, "(10-10)": 0.258, "(11-20)": 0.257, "(10-11)": 0.26}}, "r²SCAN with spin–orbit coupling": {"rho_lambda_1e-16_ohm_m2": {"along a": 23.7, "along c": 33.4, "mean": 26.2}, "mean_speed_1e5_m_s": 3.57, "ballistic_conductance_1e15_S_m2": {"(0001)": 0.254, "(10-10)": 0.305, "(11-20)": 0.305, "(10-11)": 0.306}}}, "at_0_K": {"Hall_coefficient_1e-10_m3_C": {"r²SCAN": {"equal_mean_free_paths": {"field along a": -3.23, "field along c": 0.445, "mean": -2.01}, "equal_relaxation_times": {"field along a": 3.02, "field along c": 5.03, "mean": 3.69}}}, "largest_change_of_a_component_with_finer_meshes_and_sheets_in_r²SCAN": {"equal_mean_free_paths": {"1e-10_m3_C": 0.017, "percent_of_the_largest_component": 0.5}, "equal_relaxation_times": {"1e-10_m3_C": 0.011, "percent_of_the_largest_component": 0.2}}}, "copper_calculated_likewise": {"Hall_coefficient_at_295_K_1e-10_m3_C": {"with_the_phonons'_scattering": {"r²SCAN": -0.399, "PBEsol": -0.389, "RPBE": -0.477}, "equal_mean_free_paths": {"r²SCAN": -0.357, "PBEsol": -0.358, "LAK": -0.35, "HSE06": -0.375}, "equal_relaxation_times": {"r²SCAN": -0.452, "PBEsol": -0.453, "LAK": -0.444, "HSE06": -0.472}}, "transverse_magnetoresistance_at_100_T_nm_percent": {"r²SCAN": 0.027, "PBEsol": 0.027, "LAK": 0.027, "HSE06": 0.028}}, "structure_in_r²SCAN": {"conventional_cell": {"lengths_A": [5.7717, 5.7717, 14.6055], "angles_deg": [90.0, 90.0, 120.0]}, "primitive_vectors_A": [[2.8858, 1.6661, 4.8685], [-2.8858, 1.6661, 4.8685], [0.0, -3.3323, 4.8685]], "fractional_sites": [["Rh", 0.0, 0.0, 0.5], ["Rh", 0.5, 0.0, 0.0], ["Rh", 0.0, 0.5, 0.0], ["Pb", 0.0, 0.0, 0.0], ["Pb", 0.5, 0.5, 0.5], ["Se", 0.2873, 0.2873, 0.2873], ["Se", 0.7127, 0.7127, 0.7127]]}, "notes_on_the_results": {"doubts": ["The mean Hall coefficient's sign depends on the scattering: r²SCAN's for equal paths is the opposite of that for equal times, and so may be wrong."]}, "run_times": ["r²SCAN relaxation of the crystal, with a search for lower electronic states, in our DFT code (7 atoms): 128 s on 32 vCPUs (AMD EPYC 9755).", "r²SCAN Fermi sheets at 295 K, with their orbits in a magnetic field, in our DFT code (7 atoms): 88 s on 16 vCPUs (Intel Xeon).", "r²SCAN Fermi sheets at 0 K, with their orbits in a magnetic field, in our DFT code, 2 runs (7 atoms): 21 to 54 s each on 16 vCPUs (Intel Xeon).", "PBEsol Fermi sheets at 295 K, with their orbits in a magnetic field, in our DFT code (7 atoms): 127 s on 16 vCPUs (Intel Xeon).", "LAK Fermi sheets at 295 K, with their orbits in a magnetic field, in our DFT code (7 atoms): 91 s on 16 vCPUs (Intel Xeon).", "HSE06 Fermi sheets at 295 K, with their orbits in a magnetic field, in our DFT code (7 atoms): 67 s on 16 vCPUs (AMD EPYC).", "r²SCAN with spin–orbit coupling Fermi sheets at 295 K, with their orbits in a magnetic field, in our DFT code (7 atoms): 314 s on 16 vCPUs (Intel Xeon)."]}